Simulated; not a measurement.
{"material": "amorphous SiO₂/largely crystalline HfO₂ with an oxide layer of 75% Be and 25% In", "family": "dipole layers between amorphous silica and largely crystalline hafnia", "design": {"dopant": "In", "codopant": "Be", "share": 75}, "added_cations_1e14_per_cm2": {"Be": 5.44, "In": 1.81}, "method": "Learned potentials made this structure. NEP89 quenched the two films, and PET-MAD relaxed them, and then, with every mass set to 25 u, melted the middle of the stack at 5000 K, held it at 3200 K for 4.5 ps, cooled it to 1400 K in 9 ps and then to 100 K, and relaxed it. r²SCAN at 500 eV (PAW, Γ point, dipole correction) then relaxed it for up to 12 steps, towards 0.12 eV/Å. Atoms tagged 0 stayed where the potentials put them, and those tagged 2 moved as one body. The undoped stacks' and crystalline oxides' values were calculated beforehand in the DFT code, with the same PAW files. A threshold shift is the vacuum step of a blank, which is the same stack with a layer of HfO₂, less this stack's.", "check_against_measurements": "This method missed its check: for six elements, differences between mean shifts were 0.32 V off, where 0.25 was allowed and predicting no change gives 0.44. That supports a large change's direction, and not its size. The other quantities are unchecked. No measured shift was compared for Be. No measured shift was compared for In.", "limits": "There is no silicon channel, gate metal or fixed charge, and the layer was put at the interface by hand. The potentials have no explicit long-range electrostatics. PET-MAD's energies favour large dipoles more than r²SCAN's do, so it probably exaggerates differences between layers. The slab's free faces can set its gap. The melt's height is fixed by an assumed volume for each oxide, which the added thickness mostly repeats.", "note": "This is one small glass. Its step scatters from glass to glass by 0.6 to 1.2 V, depending on the layer, so only the mean of many is a prediction. A state's shares are as the DFT code divides it among the atoms, and another division would give other shares.", "zero_of_the_shifts": "The blank only adds HfO₂ to HfO₂, which should shift nothing, yet its vacuum step lies 0.26 ± 0.05 V from that of the stack with no layer, for an unknown cause. So the zero of these shifts is unsure by about that much, and those from the blank were mostly more negative than the measured ones.", "threshold_shift_of_all_cells_V": {"mean": 0.143, "standard_error": 0.076, "cells": 128, "mean_from_the_stack_with_no_layer": 0.407}, "r2SCAN": {"vacuum_step_hafnia_less_silica_eV": -0.811, "slab_gap_eV": 3.066, "highest_filled_state_shares": {"Si": 0.0, "O": 0.94, "Hf": 0.04, "Be": 0.01, "In": 0.0}, "lowest_empty_state_shares": {"Si": 0.05, "O": 0.54, "Hf": 0.03, "Be": 0.02, "In": 0.36}, "threshold_shift_V": -0.608, "largest_force_left_eV_per_angstrom": 0.334, "dopants": {"Be": {"effective_coordination_number": 3.64, "oxygen_bond_angstrom": 1.628, "share_of_its_oxygens_on_Si": 0.37, "share_of_its_oxygens_on_Hf": 0.68}, "In": {"effective_coordination_number": 4.13, "oxygen_bond_angstrom": 2.101, "share_of_its_oxygens_on_Si": 0.78, "share_of_its_oxygens_on_Hf": 0.22}}, "Si_O_Si_bridges": 41, "oxygens_on_one_Si": 14, "O_O_bonds": 0}, "structure_from_the_learned_potentials": {"cell_angstrom": [10.5, 10.5, 28.0], "elements": "Si O O Si Si Si Si O O Si Si O Si O O O O O O Si O O Si O O O O Si O Si O Si O O O O O O Si O O O Si O Si O Si Si O Si O Si Si O O Si O O O O O O O Si O Si O O O O O O O O O Hf Hf Hf O O O Hf O Hf O Hf O Hf Hf Hf O O O Hf O O Hf Hf O O Hf Hf O O O Hf O O Hf O O Hf O O O O O Hf Hf O O Hf O O Hf O O Hf Hf O O O O O O O O O O O Hf O O O Be O Be O O Be O O In Be O In O Be Be O O", "tags": "00011000001101010111011001100101111101110100111110001101111001001010101012121222221222212211211211212121112211121121212211221222211121121121112211111111111111111", "positions_angstrom": [[0.76, 0.581, 5.968], [4.452, 4.374, 8.134], [8.65, 3.185, 6.858], [2.453, 5.89, 14.168], [9.663, 4.772, 10.634], [4.683, 7.5, 6.668], [5.706, 1.906, 6.061], [0.191, 9.733, 6.675], [2.17, 0.05, 5.316], [8.631, 1.666, 6.268], [7.2, 6.633, 10.712], [4.559, 7.906, 10.554], [9.533, 9.768, 7.818], [6.69, 7.323, 13.737], [4.379, 6.017, 6.055], [9.545, 3.55, 11.684], [1.183, 1.844, 6.894], [1.07, 0.956, 10.675], [9.098, 6.981, 14.382], [8.511, 2.361, 12.053], [5.341, 3.475, 5.796], [5.532, 10.208, 9.719], [5.768, 3.908, 11.553], [3.704, 10.429, 7.571], [3.813, 7.754, 8.024], [2.723, 9.586, 9.823], [0.556, 5.423, 11.041], [9.352, 4.511, 7.461], [2.787, 3.875, 6.158], [7.611, 6.845, 15.058], [4.206, 8.718, 5.678], [6.236, 5.056, 16.959], [10.054, 9.91, 9.319], [7.083, 3.019, 11.635], [0.533, 9.154, 14.706], [7.022, 8.21, 11.094], [7.197, 1.58, 5.518], [8.349, 1.964, 13.628], [3.588, 3.64, 9.357], [8.604, 5.952, 11.041], [8.646, 0.603, 7.511], [4.973, 3.325, 10.314], [1.56, 3.396, 7.105], [2.054, 3.38, 8.65], [3.302, 8.11, 9.52], [7.459, 10.001, 13.944], [2.077, 5.806, 10.987], [2.629, 0.53, 10.606], [2.184, 7.067, 10.003], [7.62, 7.162, 7.817], [9.89, 1.242, 5.275], [4.726, 0.668, 8.601], [5.618, 9.086, 10.967], [3.296, 0.589, 12.021], [8.622, 8.436, 7.814], [10.176, 0.078, 10.791], [6.947, 6.588, 9.149], [3.574, 1.517, 9.519], [5.091, 4.115, 13.061], [9.582, 4.357, 9.057], [0.354, 4.46, 6.826], [10.179, 9.429, 11.889], [4.675, 0.869, 5.341], [4.265, 4.461, 6.51], [8.929, 1.104, 11.126], [3.661, 10.243, 5.946], [3.05, 4.646, 10.528], [8.454, 5.859, 7.232], [2.612, 6.095, 12.526], [5.608, 1.663, 7.678], [5.293, 9.435, 12.521], [6.298, 7.531, 6.93], [2.244, 5.775, 17.941], [6.563, 1.617, 22.722], [4.76, 0.084, 17.252], [5.125, 1.616, 21.197], [8.969, 1.962, 15.683], [10.381, 5.111, 21.192], [6.237, 10.364, 20.91], [9.008, 5.11, 22.661], [3.712, 6.871, 20.717], [10.375, 1.615, 21.194], [6.801, 1.784, 15.603], [5.123, 8.617, 21.202], [3.71, 10.369, 20.714], [7.71, 10.364, 22.294], [8.97, 3.355, 20.709], [3.771, 6.842, 18.529], [7.713, 6.863, 22.295], [7.714, 3.36, 22.292], [0.971, 5.706, 14.753], [7.541, 7.826, 16.308], [3.752, 8.621, 22.674], [0.626, 6.951, 18.44], [10.426, 1.604, 18.966], [8.963, 6.865, 20.71], [3.229, 9.974, 18.536], [9.248, 10.411, 18.38], [1.311, 8.616, 22.722], [10.277, 5.152, 19.076], [2.46, 6.865, 22.299], [9.078, 3.664, 18.509], [6.246, 3.364, 20.901], [2.733, 1.459, 19.079], [7.397, 4.582, 17.984], [3.63, 3.286, 18.661], [0.997, 3.363, 20.902], [6.569, 5.112, 22.722], [1.392, 3.528, 15.705], [3.218, 9.902, 14.459], [9.858, 3.585, 16.542], [2.462, 3.363, 22.296], [3.578, 7.007, 14.566], [10.113, 8.739, 19.006], [0.99, 6.865, 20.908], [4.933, 8.606, 19.063], [0.988, 10.366, 20.908], [5.847, 8.641, 17.088], [2.458, 10.366, 22.298], [9.004, 8.615, 22.665], [5.157, 3.763, 16.662], [6.286, 1.291, 17.548], [3.753, 1.616, 22.671], [3.719, 3.362, 20.713], [4.635, 2.856, 14.764], [6.238, 6.866, 20.911], [1.317, 5.113, 22.722], [10.374, 8.616, 21.194], [5.13, 5.113, 21.198], [7.24, 10.044, 17.977], [8.202, 1.937, 17.832], [9.546, 0.26, 16.404], [8.96, 10.366, 20.708], [4.629, 5.012, 19.126], [5.236, 2.094, 19.002], [6.564, 8.614, 22.725], [0.448, 1.956, 14.862], [5.259, 1.271, 13.745], [1.311, 1.619, 22.723], [2.951, 2.072, 15.321], [1.588, 0.176, 15.286], [1.855, 3.086, 17.534], [3.757, 5.114, 22.667], [9.004, 1.61, 22.667], [10.389, 6.768, 15.28], [10.38, 7.012, 16.729], [6.812, 0.962, 14.134], [5.473, 6.476, 17.251], [3.683, 8.341, 16.882], [1.419, 1.576, 18.24], [3.042, 4.438, 14.644], [2.22, 8.263, 18.956], [9.302, 9.125, 13.691], [3.854, 8.656, 15.281], [6.063, 5.612, 11.407], [5.0, 6.31, 13.185], [5.403, 8.918, 15.161], [4.161, 0.068, 13.212], [6.244, 8.997, 13.856], [1.674, 0.181, 17.279], [6.988, 5.357, 15.471]]}, "structure_after_r2SCAN": {"cell_angstrom": [10.5, 10.5, 28.0], "elements": "Si O O Si Si Si Si O O Si Si O Si O O O O O O Si O O Si O O O O Si O Si O Si O O O O O O Si O O O Si O Si O Si Si O Si O Si Si O O Si O O O O O O O Si O Si O O O O O O O O O Hf Hf Hf O O O Hf O Hf O Hf O Hf Hf Hf O O O Hf O O Hf Hf O O Hf Hf O O O Hf O O Hf O O Hf O O O O O Hf Hf O O Hf O O Hf O O Hf Hf O O O O O O O O O O O Hf O O O Be O Be O O Be O O In Be O In O Be Be O O", "tags": "00011000001101010111011001100101111101110100111110001101111001001010101012121222221222212211211211212121112211121121212211221222211121121121112211111111111111111", "positions_angstrom": [[0.76, 0.581, 5.968], [4.452, 4.374, 8.134], [8.65, 3.185, 6.858], [2.686, 6.008, 13.903], [9.686, 4.861, 10.599], [4.683, 7.5, 6.668], [5.706, 1.906, 6.061], [0.191, 9.733, 6.675], [2.17, 0.05, 5.316], [8.631, 1.666, 6.268], [7.193, 6.674, 10.681], [4.549, 7.974, 10.47], [9.533, 9.768, 7.818], [7.047, 7.492, 13.548], [4.379, 6.017, 6.055], [9.659, 3.632, 11.652], [1.183, 1.844, 6.894], [1.11, 1.132, 10.504], [9.426, 7.137, 14.209], [8.545, 2.476, 11.792], [5.341, 3.475, 5.796], [5.589, 10.23, 9.638], [5.856, 4.014, 11.461], [3.704, 10.429, 7.571], [3.813, 7.754, 8.024], [2.741, 9.688, 9.791], [0.534, 5.588, 10.962], [9.352, 4.511, 7.461], [2.787, 3.875, 6.158], [7.96, 7.053, 14.893], [4.206, 8.718, 5.678], [6.337, 5.278, 16.883], [10.098, 9.896, 9.308], [7.197, 3.171, 11.214], [0.783, 8.957, 14.616], [7.066, 8.27, 10.942], [7.197, 1.58, 5.518], [8.293, 2.106, 13.359], [3.545, 3.76, 9.364], [8.591, 5.99, 11.022], [8.646, 0.603, 7.511], [4.817, 3.413, 10.433], [1.56, 3.396, 7.105], [2.054, 3.38, 8.65], [3.286, 8.206, 9.477], [7.602, 10.163, 13.771], [2.037, 6.033, 10.882], [2.649, 0.634, 10.545], [2.06, 7.258, 9.856], [7.62, 7.162, 7.817], [9.89, 1.242, 5.275], [4.726, 0.668, 8.601], [5.648, 9.1, 10.857], [3.264, 0.692, 11.984], [8.622, 8.436, 7.814], [10.254, 0.225, 10.692], [6.939, 6.54, 9.12], [3.62, 1.554, 9.489], [5.508, 4.06, 13.084], [9.582, 4.357, 9.057], [0.354, 4.46, 6.826], [10.364, 9.756, 11.943], [4.675, 0.869, 5.341], [4.265, 4.461, 6.51], [8.964, 1.225, 10.878], [3.661, 10.243, 5.946], [2.996, 4.881, 10.392], [8.454, 5.859, 7.232], [2.557, 6.434, 12.353], [5.608, 1.663, 7.678], [5.402, 9.55, 12.376], [6.298, 7.531, 6.93], [2.603, 5.853, 18.0], [6.852, 1.944, 22.354], [5.029, 0.351, 16.906], [5.414, 1.943, 20.828], [9.11, 2.135, 15.331], [10.67, 5.438, 20.824], [6.526, 10.692, 20.542], [9.297, 5.437, 22.292], [4.0, 7.198, 20.349], [10.664, 1.942, 20.826], [6.859, 2.017, 15.37], [5.412, 8.944, 20.834], [3.998, 10.696, 20.346], [8.0, 10.691, 21.926], [9.259, 3.683, 20.341], [4.066, 7.152, 18.229], [8.002, 7.19, 21.927], [8.003, 3.688, 21.924], [1.262, 5.862, 14.633], [7.892, 8.097, 16.092], [4.041, 8.948, 22.306], [0.928, 7.215, 18.198], [10.688, 1.925, 18.577], [9.252, 7.193, 20.342], [3.478, 10.28, 18.19], [9.531, 10.665, 18.017], [1.6, 8.943, 22.354], [10.508, 5.42, 18.716], [2.75, 7.193, 21.931], [9.394, 3.904, 18.121], [6.535, 3.691, 20.533], [2.991, 1.808, 18.641], [7.641, 4.766, 17.688], [3.777, 3.703, 18.294], [1.286, 3.69, 20.533], [6.858, 5.439, 22.354], [1.527, 3.649, 15.235], [3.359, 9.95, 14.273], [10.028, 3.775, 16.103], [2.751, 3.69, 21.928], [3.873, 7.001, 14.436], [10.393, 9.022, 18.666], [1.279, 7.192, 20.54], [5.213, 8.935, 18.736], [1.277, 10.694, 20.54], [6.148, 8.918, 16.801], [2.747, 10.694, 21.93], [9.293, 8.942, 22.297], [5.238, 4.069, 16.401], [6.534, 1.544, 17.342], [4.042, 1.943, 22.303], [4.008, 3.689, 20.345], [4.79, 2.819, 14.605], [6.527, 7.193, 20.543], [1.606, 5.44, 22.354], [10.664, 8.943, 20.826], [5.418, 5.44, 20.83], [7.523, 10.292, 17.712], [8.487, 2.143, 17.441], [9.73, 0.379, 15.976], [9.249, 10.693, 20.34], [5.129, 5.292, 18.695], [5.44, 2.421, 18.673], [6.853, 8.942, 22.357], [0.534, 2.031, 14.461], [5.385, 1.308, 13.514], [1.6, 1.946, 22.355], [3.017, 2.11, 14.99], [1.694, 0.241, 14.975], [2.024, 3.381, 17.09], [4.046, 5.441, 22.299], [9.292, 1.937, 22.299], [10.858, 7.271, 14.993], [10.792, 7.266, 16.483], [6.936, 1.101, 13.881], [5.743, 6.813, 16.953], [3.901, 8.58, 16.642], [1.671, 1.892, 17.825], [3.222, 4.469, 14.195], [2.494, 8.556, 18.646], [9.463, 9.318, 13.699], [4.064, 8.755, 15.059], [6.065, 5.7, 11.416], [5.556, 6.116, 13.65], [5.604, 8.989, 14.909], [4.27, 0.124, 13.036], [6.432, 9.106, 13.612], [1.844, 0.42, 16.955], [7.129, 5.614, 15.286]]}, "run_times": ["melt and quench of 2 cells with the learned potential PET-MAD, 64 runs (161 atoms): 4,097 to 6,039 s each on 4 vCPUs (AMD EPYC).", "r²SCAN relaxation, 128 runs (161 atoms): 120 to 942 s each on 16 vCPUs (AMD EPYC, Intel Xeon).", "HSE06 single point, 4 runs (161 atoms): 430 to 622 s each on 16 vCPUs (AMD EPYC)."]}